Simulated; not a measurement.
{"formula": "La3Rh7Pd2", "space_group": "R-3m", "property": "Bader charges", "method": {"name": "r²SCAN, with Bader's analysis of the density", "program": "our DFT code", "known_error": "In our tests on over 100 crystals, our DFT code's and VASP's mean charges of an element differed by 0.01 e in the median, and by about 0.3 e at most, in perchlorates, where our DFT code's match a calculation with all the electrons."}, "notes": ["Sites are numbered by element in the order of the structure's list, and are given only where an element's atoms differ by 0.05 e or more.", "A Bader charge is not an oxidation state: in a salt it's usually smaller, and in an alloy it also counts how the atoms share the space.", "Our own script averages the atoms' charges, and gives any maximum of the density on a bond between two like atoms of a non-metal or metalloid to those atoms.", "Electrons between the atoms, as in an electride, count as an atom's unless the density has a maximum there."], "values": {"mean_charges_e": {"La": 1.49, "Rh": -0.53, "Pd": -0.38}, "charges_of_unlike_sites_e": {"La1": 1.64, "La2": 1.42, "Rh1": -0.63, "Rh2": -0.51}, "mean_basin_volumes_Å3": {"La": 19.8, "Rh": 18.0, "Pd": 17.0}}, "structure": {"cell": {"a": 5.337, "c": 26.634}, "sites": [["La", "3a", 0, 0, 0], ["La", "6c", 0, 0, 0.1386], ["Rh", "3b", 0, 0, 0.5], ["Rh", "18h", 0.1659, 0.8341, 0.2501], ["Pd", "6c", 0, 0, 0.333]], "relaxed_in": "r²SCAN", "starting_structure": "a calculated one from the Alexandria database"}, "ground_state": {"method": "r²SCAN", "program": "our DFT code", "energy_above_hull_meV_per_atom": 13, "magnetic_order": "none"}, "run_times": {"this_property": ["Our DFT code, r²SCAN single point with Bader charges (12 atoms, 500 k-points): 39 s on 4 vCPUs (AMD EPYC)."]}}